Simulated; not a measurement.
{"compound": "Mo(C5H4tBu)2(Se2)", "formula": "C18H26MoSe2", "g_per_mol": 496.3, "ligands_with_charges_guessed_from_their_bond_lengths": {"C5H4tBu": "CC(C)(C)c1cc[cH-]c1, bound by 5 C", "Se2": "[Se]=[Se], bound by 2 Se"}, "crystal": "The start is a measured structure (at 293 K, Shin et al., 2001, doi:10.1039/b100372k; COD 7010570). As it's used here, it's in P2_1/c and is made of molecules, with 4 C18H26MoSe2 in a primitive cell.", "method": "Plane-wave PAW DFT in VASP 6.6.1, at 520 eV, without spin–orbit coupling. rev-vdW-DF2 relaxed the crystal, with its cell and in its starting symmetry unless a mode at Γ proved clearly unstable, and the free molecule. r²SCAN-D4, r²SCAN+rVV10 and, in all but the dearest crystals, PBE0-D4 are single points on those structures. The compound is taken to stay this crystal and to evaporate whole: melting, other crystal forms, the loss of a ligand and decomposition weren't calculated, so a value doesn't show that it can be sublimed. Each molecule is in a cube that keeps it over 9 Å from its images, with a dipole correction. The crystal's k-mesh is 2×2×2 for its energies, in a primitive cell of 10.7×12.1×14.0 Å, and repeats over at least 10.5 Å for its relaxation. PBE0's exact exchange is cut off at 7 Å in both phases. No larger or smaller molecule was tried in the vapour. Its vibrations weren't calculated, so it has no vapour pressure, and the crystal's stability is untested.", "known_errors": ["In a check against measurements, rev-vdW-DF2 met our marks for enthalpies and temperatures, but missed our mark for changes between like compounds. They're mostly halides, carbonyls, cyclopentadienyls and β-diketonates, with no amide or alkoxide. Some vibrations, single points and gases' shapes were redone after its first scores.", "On 69 measured crystals the enthalpy's mean error was 13% in rev-vdW-DF2, 13% in r²SCAN-D4, 19% in r²SCAN+rVV10 and 11% in PBE0-D4, with biases of +8%, +3%, +17% and +3%. Part of that is the measurements', as two of one compound differ by 13% on average, in the 39 that have several. In rev-vdW-DF2 the change between 92 like pairs was off by 14 kJ/mol (81% of its mean size), with the right sign in 40 of the 53 changes of 10 kJ/mol or more.", "On 29, the kelvins at which a measured pressure is reached were off by 8%, 12%, 8% and 12%, in that order of methods, and the pressures by a mean 1.0, 1.6, 1.0 and 1.7 powers of ten. For the 16 metal-organics, hypothetical packings included, log10 of the calculated pressure over the measured one averaged +1.2, +1.9, +0.1 and +2.4, and 9 M(acac)3's entropies of sublimation were 12 to 20% too high, which r²SCAN+rVV10's high enthalpies offset.", "Hypothetical packings were off by 24% in 25 enthalpies and 15% in 6 temperatures, in rev-vdW-DF2. The worst temperature, ZrBr4's, was off by -44%.", "A second DFT program, our DFT code, repeated 44 early crystals' static energies on the same structures. It differed by a mean 1.5% in r²SCAN+rVV10, but was always lower in rev-vdW-DF2: by 4 to 7% for compounds with carbon, and by up to 18% for halides.", "In small crystals, 680 eV (six tested) or finer grids (five) moved the static energies by 0.6% at most. Another 3 Å on the least vacuum and the mesh's least repeat (eleven) moved them by up to 0.3%, or 2% in SbI3. A larger cell for the vibrations moved six crystals' entropies by up to 1.6%, and their lowest optical modes by up to 7%, but in 39 whose first cell had forces of over 0.04 eV/Å it moved the entropy by up to 6%, and in 17 of those a low mode by 10 to 58%. ", "For a random 30 early molecules of over 35 atoms, a longer search of the gas's shapes, from another seed, gained at most 0.6 kJ/mol (0.3% of the static energy). "], "spin": {"net_unpaired_electrons": "0", "about": "The lowest that was found in r²SCAN, for the molecule in its starting shape. It's held in both phases, with the crystal's molecules parallel.", "others_in_kJ_per_mol_above_it": {"2": 154}}, "sublimation": [{"change": "Mo(C5H4tBu)2(Se2), crystal → Mo(C5H4tBu)2(Se2), gas", "static_energy_kJ_per_mol": {"rev-vdW-DF2": 147.0, "r²SCAN-D4": 131.6, "r²SCAN+rVV10": 150.4, "PBE0-D4": 135.6, "range": "18.8 kJ/mol, 13% of their mean size"}, "enthalpy_at_298_K_kJ_per_mol_guessed_as_2RT_less": {"rev-vdW-DF2": 142.0, "r²SCAN-D4": 126.7, "r²SCAN+rVV10": 145.4, "PBE0-D4": 130.6, "range": "18.7 kJ/mol, 14% of their mean size"}}], "parts_of_the_first_static_energy_kJ_per_mol": {"parting_the_rigid_molecules_in_rev-vdW-DF2": 150.7, "their_relaxing_in_the_gas_in_rev-vdW-DF2": -3.7, "the_D4_term_of_r²SCAN-D4": 78.6, "the_D4_term_of_PBE0-D4": 128.1}, "in_rev-vdW-DF2": {"mean_bonds_Å": {"measured": {"Mo–Se": 2.592, "Mo–C": 2.322}, "relaxed_crystal": {"Mo–Se": 2.623, "Mo–C": 2.325}, "gas": {"Mo–Se": 2.615, "Mo–C": 2.326}}, "crystal": {"density_g_per_cm3": 1.822, "short_contacts_between_molecules_Å": {"Se···H": 2.7, "C···H": 2.76, "H···H": 2.27}, "space_group": "P2_1/c", "hall_symbol": "-P 2ybc", "cell_Å_and_degrees": [10.665, 13.981, 15.801, 90.0, 129.826, 90.0], "fractional_sites": "Mo 0.9361 0.9162 0.7045; Se 0.8552 0.0477 0.7813; Se 0.8017 0.0818 0.6148; C 0.8115 0.8012 0.4239; C 0.5295 0.7718 0.3575; C 0.6315 0.9395 0.3824; C 0.1606 0.8417 0.9988; C 0.4390 0.8553 0.0544; C 0.2924 0.0027 0.0401; C 0.6810 0.8375 0.4290; C 0.2704 0.9039 0.9897; C 0.7241 0.8357 0.6868; C 0.8474 0.7694 0.7181; C 0.1540 0.8770 0.7077; C 0.1504 0.9776 0.7135; C 0.6607 0.8755 0.5832; C 0.8559 0.7665 0.6309; C 0.1836 0.8379 0.8029; C 0.1765 0.0005 0.8121; C 0.7402 0.8328 0.5455; C 0.2014 0.9137 0.8708; H 0.9207 0.8473 0.4721; H 0.8495 0.7273 0.4546; H 0.7618 0.8019 0.3377; H 0.4835 0.7697 0.2719; H 0.5594 0.6981 0.3898; H 0.4309 0.7987 0.3557; H 0.7373 0.9883 0.4313; H 0.5847 0.9398 0.2967; H 0.5340 0.9679 0.3811; H 0.0391 0.8746 0.9535; H 0.1449 0.7694 0.9650; H 0.2162 0.8342 0.0861; H 0.4980 0.8504 0.1425; H 0.4282 0.7824 0.0239; H 0.5203 0.8968 0.0477; H 0.3377 0.9946 0.1251; H 0.1757 0.0421 0.9920; H 0.3818 0.0461 0.0433; H 0.6877 0.8559 0.7348; H 0.9230 0.7270 0.7932; H 0.1355 0.8357 0.6421; H 0.1281 0.0285 0.6532; H 0.5634 0.9283 0.5381; H 0.9374 0.7193 0.6309; H 0.1910 0.7619 0.8206; H 0.1773 0.0724 0.8384"}, "gas": {"Mo(C5H4tBu)2(Se2)": {"search": "The learned potential OrbMol-v2 relaxed 32 shaken starts, with any groups turned, and no other isomer tried. DFT relaxed the shape that it has in the crystal's start, and the potential's lowest. The first ended lower, by 0.5 kJ/mol.", "ligand_atoms_at_bonding_distance": "Mo has 10 C and 2 Se", "dipole_D": 5.57, "structure_Å": "Mo -0.341 0.196 0.058; Se 2.177 0.088 -0.671; Se 1.037 -1.951 -0.471; C -3.962 -1.493 -0.129; C -4.031 -1.140 -2.609; C -2.427 -2.792 -1.603; C 1.445 3.384 1.100; C 0.927 3.168 3.545; C 2.780 1.820 2.548; C -3.109 -1.431 -1.403; C 1.385 2.403 2.283; C -0.406 1.123 -2.136; C -1.214 1.884 -1.256; C -1.701 0.230 1.967; C -0.727 -0.783 2.130; C -0.917 -0.203 -2.177; C -2.262 1.013 -0.790; C -1.033 1.492 1.888; C 0.551 -0.126 2.141; C -2.087 -0.309 -1.347; C 0.369 1.298 2.035; H -3.347 -1.773 0.740; H -4.461 -0.534 0.082; H -4.750 -2.254 -0.244; H -4.791 -1.931 -2.711; H -4.550 -0.176 -2.485; H -3.450 -1.096 -3.544; H -1.752 -3.018 -0.763; H -3.190 -3.585 -1.663; H -1.837 -2.825 -2.531; H 1.791 2.874 0.188; H 0.455 3.822 0.893; H 2.137 4.210 1.329; H 1.665 3.945 3.802; H -0.046 3.659 3.390; H 0.833 2.486 4.405; H 3.495 2.639 2.727; H 3.133 1.226 1.692; H 2.776 1.176 3.442; H 0.486 1.471 -2.647; H -1.089 2.938 -1.019; H -2.773 0.076 1.889; H -0.903 -1.849 2.231; H -0.464 -1.020 -2.729; H -3.076 1.319 -0.139; H -1.525 2.451 1.739; H 1.508 -0.634 2.215"}}}, "run_times": ["r²SCAN single point on a molecule, to choose its spin, in VASP, 2 runs (47 atoms): 94 to 123 s each on 16 vCPUs (AMD EPYC).", "rev-vdW-DF2 relaxation of a crystal and its cell in VASP (188 atoms): 3,627 s on 16 vCPUs (AMD EPYC).", "single points on a crystal, up to r²SCAN+rVV10, in VASP (188 atoms): 1,410 s on 16 vCPUs (AMD EPYC).", "single points on a crystal, up to PBE0, in VASP (188 atoms): 9,222 s on 32 vCPUs (AMD EPYC).", "rev-vdW-DF2 single point on a molecule in its crystal's shape, in VASP (47 atoms): 149 s on 16 vCPUs (AMD EPYC).", "a search of a molecule's shapes, with the learned potential OrbMol-v2 (47 atoms): 213 s on 8 vCPUs (Intel Xeon).", "rev-vdW-DF2 relaxation of a molecule in VASP, 2 runs (47 atoms): 1,020 to 2,605 s each on 16 vCPUs (AMD EPYC, Intel Xeon).", "single points on a molecule, up to r²SCAN+rVV10, in VASP (47 atoms): 555 s on 16 vCPUs (AMD EPYC).", "single points on a molecule, up to PBE0, in VASP (47 atoms): 241 s on 16 vCPUs (AMD EPYC)."]}